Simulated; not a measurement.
{"material": "amorphous Bi₁₀Te₉₀ oxide", "family": "optical oxide films and glasses", "design": {"base": "Te", "second": "Bi", "second_percent": 10, "third": null, "third_percent": 0, "fourth": null, "fourth_percent": 0}, "nominal_atomic_percent": {"Bi": 3.39, "O": 66.1, "Te": 30.51}, "method": "One cell of this glass, which learned potentials quenched from the melt and DFT then relaxed. One cell's values scatter about the glass's. Springs kept the hot anions from pairing. So fast a quench leaves more disorder than a real glass has, and the composition may really crystallise or unmix. VASP then calculated the cells in r²SCAN+rVV10 at one k-point, without spin. A cell counts as relaxed if no force is over 0.15 eV/Å. A learned potential proposes how the ions follow a strain or a field, and directions in which it slides are pinned. That can leave one cell's modulus a fifth too high. The moduli are Voigt's averages, an upper bound. Neighbours are counted within 1.32 times the cation's usual distance to its three nearest anions, and their means are over the cations. The mean bond length averages each kind of bond's median. The formation energy is from the elements' crystals and molecules, whose runs had their own cutoff and k-meshes, with no correction. The electrons' responses are plain r²SCAN's. The spectrum is of independent electrons on a finer mesh, with the empty bands raised by HSE06's shift. Tauc's line is fitted where α is 30,000 to 200,000 per cm, and no gap is given where it ends well below the cells' lowest transitions. The index is at 633 nm, from ε∞ in a finite field, with that spectrum's dispersion.", "check_against_measurements": {"summary": "Against measurements on dense films and bulk glasses of oxides and oxynitrides, this method's mean error, and its root-mean-square error in a change, were: density 1% low and 5% (45 cases); Young's modulus 18% low and 21% (29 cases); index 1% high and 3% (34 cases); dielectric constant κ 3% low and 37% (76 cases); Tauc gap 13% low and 23% (31 cases, and 1 with no value). Over amorphous materials of all sorts, they were 1% high and 2% for 50 bond lengths, and 1% high and 13% for 53 coordination numbers. No formation energy or thermal conductivity was compared.", "properties": {"density": {"bar": "met", "least_change_taken_as_resolved": "12%"}, "Young's modulus": {"bar": "missed, with an error in a change of 21% (23% among films), against a bar of 11% and 64% for predicting no change", "least_change_taken_as_resolved": "26%"}, "refractive index": {"bar": "missed, with an error in a change of 4.1% among films, against a bar of 3.5% and 19% for predicting no change", "least_change_taken_as_resolved": "7%"}, "dielectric constant κ": {"bar": "missed, with an error in a change of 37% (45% among films), against a bar of 15% and 90% for predicting no change", "least_change_taken_as_resolved": "57%"}, "Tauc gap": {"bar": "missed, with an error in a change of 23%, against a bar of 9% and 39% for predicting no change", "least_change_taken_as_resolved": "26%"}, "mean bond length": {"bar": "missed, with an error in a change of 2.7% among films, against a bar of 2% and 22% for predicting no change", "least_change_taken_as_resolved": "4%"}, "mean coordination number": {"bar": "missed, with an error in a change of 13% (15% among films), against a bar of 10% and 69% for predicting no change", "least_change_taken_as_resolved": "17%"}}}, "atoms_in_the_cell": {"Bi": 2, "O": 65, "Te": 31}, "density_g_per_cm3": 5.747, "youngs_modulus_gpa": 45.102, "mean_coordination": 4.303, "mean_bond_length_angstrom": 2.031, "formation_energy_ev_per_atom": -1.108, "static_dielectric_constant": 23.288, "refractive_index": 2.192, "tauc_gap_ev": 3.611, "bulk_modulus_gpa": 31.428, "shear_modulus_gpa": 17.886, "electronic_dielectric_constant": 4.521, "hse06_gap_between_levels_at_gamma_ev": 3.885, "failures": [], "structure_from_the_learned_potential": {"cubic_cell_side_angstrom": 11.453, "positions_angstrom": {"Bi": [[10.215, 3.307, 0.406], [0.381, 1.859, 3.664]], "O": [[4.872, 10.069, 1.243], [10.287, 0.894, 0.457], [1.015, 6.704, 7.548], [4.258, 2.155, 4.093], [7.783, 8.519, 6.478], [8.008, 1.151, 6.794], [10.261, 5.285, 6.99], [9.123, 5.073, 1.136], [1.907, 3.95, 4.346], [7.373, 8.45, 9.634], [10.297, 10.461, 10.221], [0.271, 11.063, 3.464], [0.806, 9.355, 1.048], [8.158, 6.249, 7.806], [3.259, 7.711, 9.244], [5.417, 2.501, 6.603], [9.813, 2.89, 2.55], [8.666, 1.544, 9.552], [3.43, 8.093, 6.718], [6.17, 0.938, 10.717], [0.6, 8.254, 9.72], [6.506, 5.67, 1.191], [5.611, 7.682, 11.28], [3.623, 1.9, 11.417], [4.221, 4.723, 5.453], [0.937, 1.522, 7.263], [2.042, 0.844, 4.738], [4.528, 9.901, 10.043], [2.846, 10.129, 2.807], [5.391, 7.786, 2.692], [1.702, 6.016, 2.59], [9.08, 9.303, 3.897], [6.58, 0.858, 4.378], [0.608, 10.19, 6.32], [5.592, 9.178, 7.625], [0.573, 8.683, 3.86], [8.409, 3.015, 4.879], [5.804, 6.992, 5.39], [0.438, 3.959, 8.419], [11.083, 3.474, 5.349], [1.515, 1.511, 1.494], [8.059, 2.228, 0.711], [7.569, 5.039, 10.181], [7.618, 8.916, 1.357], [4.263, 0.036, 5.914], [6.285, 4.659, 3.632], [5.652, 1.44, 1.913], [1.578, 3.631, 10.737], [8.718, 0.522, 3.088], [6.618, 9.807, 3.859], [3.069, 6.919, 4.422], [1.176, 10.911, 9.0], [3.081, 4.967, 8.503], [10.044, 6.276, 9.82], [10.301, 0.963, 5.393], [4.224, 5.387, 10.962], [3.097, 7.913, 0.876], [8.255, 6.072, 5.043], [9.648, 8.783, 8.293], [0.489, 3.909, 1.571], [7.462, 3.658, 7.844], [0.116, 6.246, 4.954], [5.125, 3.232, 9.497], [0.111, 1.702, 9.845], [10.558, 7.293, 2.242]], "Te": [[6.041, 9.583, 11.269], [8.135, 10.893, 4.612], [3.604, 1.777, 5.898], [0.337, 0.018, 10.859], [6.248, 5.028, 5.409], [1.682, 10.246, 4.547], [1.683, 6.55, 9.273], [10.192, 8.317, 10.055], [6.687, 1.926, 7.949], [8.029, 2.431, 3.012], [4.991, 0.466, 3.413], [8.366, 0.635, 11.127], [2.26, 3.162, 1.009], [11.386, 11.383, 7.59], [7.565, 9.487, 8.09], [11.369, 5.7, 3.049], [4.671, 6.641, 1.171], [2.829, 9.783, 0.949], [9.233, 7.026, 6.302], [9.588, 2.472, 6.283], [3.296, 5.063, 3.753], [4.84, 5.09, 9.189], [0.654, 4.939, 6.339], [8.008, 6.232, 0.192], [10.89, 9.266, 2.446], [7.321, 8.154, 3.046], [9.043, 4.851, 8.794], [5.438, 2.438, 0.111], [3.785, 9.36, 8.276], [4.35, 8.158, 5.066], [1.611, 2.631, 8.975]]}}, "structure_relaxed_by_dft": {"cubic_cell_side_angstrom": 11.608, "positions_angstrom": {"Bi": [[10.592, 3.39, 0.618], [0.894, 1.954, 3.938]], "O": [[4.632, 10.195, 1.122], [10.331, 1.01, 0.412], [0.879, 7.07, 7.539], [4.741, 2.075, 4.456], [7.866, 8.608, 6.658], [8.534, 1.189, 7.072], [10.411, 5.481, 6.878], [9.097, 5.213, 1.215], [2.325, 3.708, 4.901], [7.833, 8.558, 9.891], [10.387, 10.748, 10.306], [0.574, 11.253, 3.526], [0.596, 9.237, 1.289], [8.381, 6.423, 7.883], [3.13, 7.732, 9.262], [6.017, 2.121, 6.618], [10.094, 2.915, 2.707], [8.702, 1.85, 9.932], [3.762, 7.807, 6.773], [6.073, 1.084, 11.048], [0.532, 8.534, 9.837], [6.429, 5.693, 0.982], [5.475, 7.795, 11.321], [3.561, 2.373, 11.5], [4.785, 4.586, 5.842], [1.22, 1.652, 7.387], [2.516, 0.651, 4.827], [4.233, 9.975, 10.123], [2.825, 9.87, 2.862], [5.21, 7.696, 2.523], [0.163, 4.999, 1.97], [8.5, 9.744, 3.686], [6.425, 0.441, 3.145], [0.961, 10.514, 6.49], [5.729, 8.802, 8.244], [0.408, 8.875, 4.226], [8.713, 3.123, 5.068], [5.913, 7.045, 5.185], [0.399, 4.117, 8.349], [11.388, 3.632, 5.342], [2.888, 2.278, 2.568], [8.154, 2.271, 0.967], [7.843, 5.209, 10.278], [7.206, 9.256, 1.308], [4.808, 11.263, 6.184], [6.642, 4.761, 3.803], [5.395, 2.39, 1.875], [1.405, 3.991, 10.879], [8.845, 0.716, 3.632], [6.072, 9.587, 4.052], [3.205, 6.307, 4.436], [1.192, 11.229, 9.184], [2.94, 4.807, 8.47], [10.286, 6.556, 9.799], [10.845, 1.101, 5.618], [4.241, 5.407, 10.834], [2.938, 7.858, 0.813], [8.502, 6.498, 5.084], [9.78, 9.059, 8.365], [0.857, 2.357, 1.222], [7.762, 3.728, 7.981], [0.168, 6.208, 4.623], [5.145, 3.266, 9.37], [0.057, 1.882, 9.95], [10.359, 7.534, 2.535]], "Te": [[5.818, 9.711, 11.369], [7.417, 11.114, 4.478], [4.222, 1.387, 6.241], [0.276, 0.186, 10.868], [6.757, 5.285, 5.533], [1.836, 10.328, 4.663], [1.384, 6.853, 9.289], [10.214, 8.614, 10.166], [7.175, 1.936, 8.187], [8.296, 2.485, 3.164], [4.466, 1.039, 2.828], [8.454, 0.788, 11.434], [2.345, 3.499, 0.954], [0.11, 0.148, 7.602], [7.608, 9.522, 8.297], [10.533, 5.717, 3.186], [4.584, 6.64, 1.001], [2.607, 9.704, 1.011], [9.448, 7.327, 6.48], [9.95, 2.578, 6.395], [3.874, 4.456, 4.197], [4.697, 5.094, 9.026], [0.648, 5.156, 6.227], [8.017, 6.34, 0.224], [11.005, 9.443, 2.743], [7.084, 8.358, 2.98], [9.284, 5.062, 8.908], [5.508, 2.783, 11.511], [3.872, 9.274, 8.334], [4.208, 7.872, 4.957], [1.624, 2.969, 9.136]]}}, "run_times": ["melt and quench on the learned potential PET-MAD-S 1.6 (with VASP's single points, to correct its pressure), 6 runs (98 to 103 atoms): 9,676 to 9,956 s each on 4 vCPUs (AMD EPYC).", "r²SCAN+rVV10 relaxation in VASP, 6 runs (98 to 103 atoms): 822 to 3,404 s each on 16 vCPUs (AMD EPYC).", "r²SCAN response to a field in VASP, 4 runs (98 to 100 atoms): 1,854 to 2,362 s each on 16 vCPUs (AMD EPYC).", "r²SCAN response to a field in VASP (again, by damped steps, as the Born charges had missed their sum rule) (100 atoms): 1,324 s on 16 vCPUs (Intel Xeon).", "r²SCAN+rVV10 force constants in VASP, 4 runs (98 to 100 atoms): 715 to 1,127 s each on 16 vCPUs (AMD EPYC).", "r²SCAN+rVV10 elastic constants in VASP, 6 runs (98 to 103 atoms): 1,045 to 1,799 s each on 16 vCPUs (AMD EPYC, Intel Xeon).", "HSE06 levels in VASP, 4 runs (98 to 100 atoms): 269 to 386 s each on 16 vCPUs (AMD EPYC).", "r²SCAN optical spectrum in VASP, 4 runs (98 to 100 atoms): 501 to 1,006 s each on 16 vCPUs (AMD EPYC)."]}